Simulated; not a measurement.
{"property": "migration barrier of a dopant or an impurity", "host": "ZnS", "host_structure": "zinc-blende", "guest": "Cu", "defect": "interstitial Cu", "charge": 1, "unpaired_electrons": 0, "choice_of_charge": "A rough first look in r²SCAN tried the charges +2, +1 and 0, and set aside +2, for which it had no lowest form that held its carriers. This one was taken as the lowest of the rest over part of the gap. It needn't be the stable one at a given Fermi level.", "definition": "The highest point of the lowest path that was found on which the guest can travel without end in at least one direction, counted from the defect's lowest form (a form is a relaxed local minimum), at a fixed charge and spin. As for diffusion in equilibrium, the path needn't pass through that form, though a guest that starts there has to get out of it first. The guest may take a host atom's site while that atom stays beside it (within 3.3 Å for the lowest form, unless the path has a lower one, and about 4.7 Å on the way, or 0.3 Å more in the larger cell). It leaves out the energy to form the defect, and any trapping at others.", "method": "Plane-wave PAW DFT in our DFT code, on the host's r²SCAN lattice, with the supercell fixed and all atoms free. Forms were relaxed from many starts and joined by climbing-image elastic bands, in r²SCAN at 420 eV, in 64 sites with 2×2×2 k-points. The search then went on from its low forms and hops in 216 sites with one mean-value k-point. In all it took 38 relaxations and 11 bands in r²SCAN. r²SCAN's barrier is from single points on the deciding structures, at 520 eV with 2×2×2 k-points. HSE06's adds to each of those the change from r²SCAN to HSE06 in the 64-site cell, where both relaxed the forms and the bands. HSE06 had no search of its own. The barrier has no spin polarisation. Single points at 420 eV, with the searches' k-points, then tested the lowest form and the highest saddle against r²SCAN's triplet and, if that lay under 2.5 eV above, against a start with opposite spins. Warnings about magnetism can come from those. A charged cell has a uniform background, and no correction, which would nearly cancel in a barrier. There is no zero-point, thermal, spin–orbit or added dispersion term.", "known_errors": "Against measured barriers of interstitials, r²SCAN missed 13 in covalent semiconductors, mostly silicon, by 0.11 eV on average (at worst 0.75 too low); 5 of H, Li and He in TiO₂, SnO₂ and In₂O₃ by 0.42 eV on average (at worst 1.15 too low); and 10 loosely measured ones, most in nitrides, by 0.43 eV on average (at worst 1.15 too low). HSE06 did about as well. None was of a halogen or in HfO₂, ZrO₂ or Al₂O₃, and a measured barrier can include trapping or be along a harder direction. The search can miss a lower form or path. A second one, with other random starts and twice the effort, moved 3 of 97 barriers by over 0.1 eV. VASP, on the same structures, came within 0.02 eV of 18 r²SCAN barriers of closed-shell defects in hosts with a gap, on average, and 0.11 at worst.", "migration_barrier_eV": {"r2SCAN": 0.49, "HSE06": 0.47}, "r2SCAN_barrier_is_for_travel": "in all three dimensions", "directions": {"about": "These are r²SCAN's as relaxed, and those by extent count from form A. Directions and planes are in the conventional cell, and stand for their equivalents, which together may span more dimensions than one path does. All but the lowest had a lighter search, and so are upper bounds.", "r2SCAN_barriers_by_extent_of_travel_eV": {"in all three dimensions": 0.49}}, "path": {"about": "Structures and energies here are r²SCAN's as relaxed, before the final single points, and energies count from form A. A letter stands for all of a form's copies by symmetry, and a hop may be taken either way. Up to five of the lowest forms are listed, with those on the path. Other atoms than those named may lie well off their sites.", "forms": {"A": {"r2SCAN_energy_eV": 0.0, "is": "Cu between the sites. Nearest to the guest are 4 S at 2.36 Å and 6 Zn at 2.79 Å."}, "B": {"r2SCAN_energy_eV": 0.91, "is": "Cu on a site of Zn, with a displaced Zn atom 2.5 Å from it. Nearest to the guest are 4 S at 2.27 to 2.43 Å and 1 Zn at 2.54 Å."}}, "hops": [{"hop": 1, "between": ["A", "A"], "largest_moves": "Cu by 3.8 Å", "r2SCAN_energies_along_it_eV": [0.0, 0.1, 0.34, 0.49, 0.39, 0.19, 0.08, 0.0], "is_the_highest": true}], "a_sequence_of_hops_that_repeats": [1], "at_the_highest_saddle": "Nearest to the guest are 4 Zn at 2.46 to 2.56 Å and 6 S at 2.50 to 2.86 Å."}, "r2SCAN_as_relaxed_by_sites_in_the_supercell_eV": {"64": 0.49, "216": 0.49, "64, for the larger cell's form and saddle": 0.49}, "structures": {"about": "The cells are the host's r²SCAN ones. The atoms are those within 4.5 Å of the guest, in Å from it, as r²SCAN relaxed them. The saddle needn't lie beside the lowest form.", "space_group": "F-43m (216)", "conventional_cell_ang": [[5.389, 0.0, 0.0], [0.0, 5.389, 0.0], [0.0, 0.0, 5.389]], "supercell_ang": [[0.0, -16.167, 0.0], [-16.167, 0.0, 0.0], [0.0, 0.0, -16.167]], "lowest_form": ["Cu 0.00 0.00 0.00", "S 1.36 -1.36 1.36", "S -1.36 1.36 1.36", "S -1.36 -1.36 -1.36", "S 1.36 1.36 -1.36", "Zn 0.00 0.00 2.79", "Zn 0.00 -2.79 0.00", "Zn 2.79 0.00 0.00", "Zn -2.79 0.00 0.00", "Zn 0.00 2.79 0.00", "Zn 0.00 0.00 -2.79", "S -1.36 -1.36 4.05", "S -1.36 -4.05 1.36", "S 1.36 1.36 4.05", "S 1.36 -4.05 -1.36", "S -4.06 -1.36 1.36", "S 4.06 1.36 1.36", "S 4.06 -1.36 -1.36", "S 1.36 4.06 1.36", "S 1.36 -1.36 -4.06", "S -4.06 1.36 -1.36", "S -1.36 4.06 -1.36", "S -1.36 1.36 -4.06"], "highest_saddle": ["Cu 0.00 0.00 0.00", "Zn -1.48 -1.48 1.29", "Zn 1.48 1.49 1.29", "S 0.00 0.00 2.50", "Zn 1.41 -1.41 -1.60", "Zn -1.41 1.42 -1.60", "S -0.01 -2.67 -0.16", "S -2.67 0.00 -0.16", "S 2.67 0.01 -0.16", "S 0.01 2.68 -0.16", "S 0.00 0.00 -2.86", "Zn 1.36 -1.36 3.88", "Zn -1.36 1.37 3.88", "Zn 1.36 -4.04 1.19", "Zn 4.05 -1.35 1.19", "Zn -4.05 1.36 1.19", "Zn -1.36 4.05 1.19"]}, "warnings_in_any_run_including_those_set_aside": {"cutoff_below_recommended": "The cutoff of 420 eV is below the recommended 500 eV.", "lost_moment": "An atom or the cell lost its initial magnetic moment."}, "run_times": ["a first look at one charge, with several r²SCAN relaxations side by side, in our DFT code (65 atoms): 591 s on 16 vCPUs (AMD EPYC).", "a stretch of the search, which is many r²SCAN relaxations and elastic bands, in our DFT code, 2 runs (65 to 217 atoms): 1,837 to 2,753 s each on 16 vCPUs (AMD EPYC).", "r²SCAN single point, in our DFT code, 2 runs (65 atoms): 42 to 55 s each on 16 vCPUs (AMD EPYC).", "r²SCAN single point, at the higher cutoff and on the finer mesh, in our DFT code, 2 runs (217 atoms): 289 to 333 s each on 16 vCPUs (AMD EPYC).", "relaxations in r²SCAN and then in HSE06, in our DFT code (65 atoms): 160 s on 16 vCPUs (AMD EPYC).", "elastic bands in r²SCAN and then in HSE06, with their ends' relaxations, in our DFT code (65 atoms): 947 s on 16 vCPUs (AMD EPYC).", "HSE06 single point, in our DFT code (65 atoms): 127 s on 16 vCPUs (AMD EPYC).", "r²SCAN single points that test a closed shell against spin-polarised states, in our DFT code, 3 runs (65 to 217 atoms): 130 to 456 s each on 16 vCPUs (AMD EPYC)."]}